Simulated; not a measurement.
{"formula": "MnWF6", "space_group": "R-3", "property": "band gap", "method": {"name": "HSE06, without phonons or spin–orbit coupling", "program": "dft", "known_error": "In our tests on 44 magnetic insulators of 3d metals, HSE06 missed the measured gap, mostly an edge of absorption, by 0.7 eV on average, and was usually too wide."}, "notes": ["Those differ slightly, which adds to the error of any difference between the runs, and can by itself fail a check.", "The least direct gap is taken within one spin.", "Spin–orbit coupling, which is left out, may change this gap.", "An atomic sphere holds only a third to three quarters of a 4d or 5d ion's spin.", "Coordinates of k are in the reciprocal axes of the conventional cell.", "The remaining notes are on the crystal's structure and ground state.", "The gap in r²SCAN+U may be too narrow, but a U on Mo or W can also open a gap in a crystal that is really a metal.", "The magnetic orders were compared without spin–orbit coupling, which is strong on W, and can change which is lowest.", "r²SCAN+U can choose the wrong magnetic order, or give one to a crystal that really has none."], "structure": {"cell": {"a": 5.205, "c": 14.66}, "sites": [["Mn", "3a", 0, 0, 0], ["W", "3b", 0, 0, 0.5], ["F", "18f", 0.0149, 0.38, 0.248]], "relaxed_in": "r²SCAN+U (U = 1.7 eV on Mn and 3 eV on W)", "starting_structure": "a calculated one from the Alexandria database"}, "values": {"band_gap_eV": 2.05, "gap_type": "indirect", "valence_top_at": "zone-boundary point k = (0, 0, 1.5)", "conduction_bottom_at": "Γ", "least_direct_gap_eV": 2.16, "least_direct_gap_at": "zone-boundary point k = (0.5, 0, 0.5)", "band_gap_with_spin_orbit_eV": null, "sizes_of_the_largest_moments_within_atomic_spheres_μB": {"Mn": 4.28, "W": 0.95}}, "ground_state": {"method": "r²SCAN+U", "program": "dft", "energy_above_hull_meV_per_atom": 0, "band_gap_eV": 2.29, "band_gap_with_spin_orbit_eV": 2.2, "magnetic_order": "ferrimagnetic"}, "notes_on_the_results": {"notes": ["Both edges belong to the minority spin.", "HSE06 with spin–orbit coupling isn't set up here for magnets. The change that the coupling makes in r²SCAN+U would leave a gap of 1.96 eV, but what it does to this partly filled shell there needn't hold in HSE06."]}, "run_times": {"this_property": ["HSE06 single point (8 atoms, 4×4×4 k-mesh, spin-polarised): 12 s on 16 vCPUs (AMD EPYC).", "PBEsol+U single point, 2 runs (8 atoms, 25 k-points, spin-polarised): 4 to 5 s each on 4 vCPUs (AMD EPYC).", "PBEsol+U search for the lowest filling of the orbitals (8 atoms, 25 k-points, spin-polarised, light settings): 7 s on 4 vCPUs (AMD EPYC).", "HSE06 single point (8 atoms, 4×4×4 k-mesh, spin-polarised): 27 s on 16 vCPUs (AMD EPYC).", "Together these used 11 vCPU-minutes."]}}